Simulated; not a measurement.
{"formula": "Sr2PtZn3Ga4", "space_group": "P-4m2", "property": "orbital make-up of the electronic states", "method": {"name": "r²SCAN, with Löwdin's projections of the states", "program": "our DFT code", "known_error": "In our tests on 61 crystals, our DFT code and VASP agreed within 0.05 eV on a centre and 1 point on a share nine times in ten, but another choice of orbitals often changes a share by 10 to 60% of itself, and typically moves a centre by 0.1 eV, or by 0.3 for an early metal's d and 0.7 for a metal's p."}, "notes": ["Our DFT code projects the states on free atoms' orbitals, made orthogonal by Löwdin's method, and our own script averages over energy, so counts and shares are approximate.", "A shell's centre is the mean energy of the middle 80% of its filled states, over all its element's atoms, and its marks are the means around their 10% and 90% points. Its count includes its share of the bonds, so a formally empty shell has one too.", "In our tests against measurement (in arXiv:1505.05245 and arXiv:2007.11150), r²SCAN put the d states of Zn and Cd 1.6 to 3.2 eV too high.", "Energies are from the Fermi level, and states are counted down to −12 eV, or −17 for Zn 3d, Ga 4s and Ga 4p. A shell may have gaps between its marks, so its centre is a mean and needn't be a level. Weight in a distant band can pull a mark far out, and the centre too.", "Densities of states are of both spins, and are converged to about 5%, except beside narrow peaks and in dips. Those at the Fermi level are averaged over about 0.1 eV, so beside a steep edge they take in its tail.", "The rest of the states lies in shells that aren't named, such as most elements' outer s, or in no orbital, as between the atoms. Most metals' empty p shells aren't projected on, so their neighbours' counts and shares take in part of that weight.", "The empty d shell of Sr is projected on for the shares, and not for the counts.", "The d shell of Sr is wide enough to take in part of the neighbours' states, so its weight at the Fermi level can be too high.", "These states are calculated without spin–orbit coupling, which would split Pt 5d."], "structure": {"cell": {"a": 4.345, "c": 10.636}, "sites": [["Sr", "2g", 0, 0.5, 0.2464], ["Pt", "1a", 0, 0, 0], ["Zn", "1b", 0.5, 0.5, 0], ["Zn", "2g", 0, 0.5, 0.6342], ["Ga", "1c", 0.5, 0.5, 0.5], ["Ga", "1d", 0, 0, 0.5], ["Ga", "2g", 0, 0.5, 0.8762]], "relaxed_in": "r²SCAN", "starting_structure": "a calculated one from the Alexandria database"}, "values": {"filled_shells": {"Pt 5d": {"electrons_per_atom": 9.1, "centre_eV": -3.32, "lower_mark_eV": -4.7, "upper_mark_eV": -1.7}, "Zn 3d": {"electrons_per_atom": 9.9, "centre_eV": -7.55, "lower_mark_eV": -7.9, "upper_mark_eV": -7.2}, "Ga 4s": {"electrons_per_atom": 1.5, "centre_eV": -6.31, "lower_mark_eV": -9.0, "upper_mark_eV": -1.9}, "Ga 4p": {"electrons_per_atom": 2.9, "centre_eV": -2.65, "lower_mark_eV": -6.7, "upper_mark_eV": -0.4}}, "states_at_the_fermi_level_per_eV_per_atom": 0.41, "mean_states_per_eV_per_atom_in_ranges_from_the_fermi_level": {"−1.5 to 0 eV": 0.44, "−0.3 to 0 eV": 0.45, "0 to 0.3 eV": 0.39, "0 to 1.5 eV": 0.33}, "shares_at_the_fermi_level_percent": {"Ga 4p": 48, "Sr 4d": 25, "Pt 5d": 9, "Ga 4s": 6, "Zn 3d": 1, "the rest": 12}, "states_at_the_fermi_level_per_eV_per_atom_of_its_element": {"Sr 4d": 0.51, "Pt 5d": 0.37, "Zn 3d": 0.014, "Ga 4s": 0.061, "Ga 4p": 0.49}}, "ground_state": {"method": "r²SCAN", "program": "our DFT code", "energy_above_hull_meV_per_atom": 52, "magnetic_order": "none"}, "notes_on_the_results": {"notes": ["Within 1.5 eV of the Fermi level the density of states, per eV and atom and averaged over about 0.1 eV, is highest (0.50) at the lower end of that range. Within 1.5 eV of the Fermi level it is lowest (0.27) at +1.00 eV."]}, "run_times": {"this_property": ["Our DFT code, r²SCAN single point with density of states, 2 runs (10 atoms, 256 k-points, 1,575-point k-mesh for the density of states): 19 to 31 s each on 16 vCPUs (AMD EPYC).", "Of these, the runs added for the analysis of the shells (methods run: r²SCAN) used 5.1 vCPU-minutes.", "Of these, the runs added for the analysis of the Fermi level (methods run: r²SCAN) used 8.3 vCPU-minutes.", "A calculation may also rest on runs that weren't added for it."]}}